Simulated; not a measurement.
{"formula": "CuCrTiS4", "space_group": "Cm", "property": "band gap", "method": {"name": "HSE06, without phonons or spin–orbit coupling", "program": "dft", "known_error": "In our tests on 44 magnetic insulators of 3d metals, HSE06 missed the measured gap, mostly an edge of absorption, by 0.7 eV on average, and was usually too wide."}, "notes": ["Whether the gap is direct is judged in the zone of the magnetic cell, which is twice as large as the crystal's primitive cell and folds its bands.", "HSE06 can open a false gap in a magnetic chalcogenide, pnictide or intermetallic compound of V, Cr, Fe, Co or Ni that is really a metal, or make a real gap far too wide: in one of our tests three times the measured one.", "The remaining notes are on the crystal's structure and ground state.", "r²SCAN can choose the wrong magnetic order, or give one to a crystal that really has none."], "caution": "The crystal's structure or ground state is in some doubt; see the notes after the results.", "values": {"band_gap_eV": 0.6, "gap_type": "direct", "least_direct_gap_eV": 0.6}, "structure": {"cell": {"a": 12.937, "b": 3.458, "c": 5.938, "beta": 117.42}, "sites": [["Cu", "2a", 0, 0, 0], ["Cr", "2a", 0.2571, 0, 0.2693], ["Ti", "2a", 0.7455, 0, 0.7231], ["S", "2a", 0.1238, 0, 0.4528], ["S", "2a", 0.367, 0, 0.0349], ["S", "2a", 0.6376, 0, 0.9796], ["S", "2a", 0.8772, 0, 0.548]], "relaxed_in": "r²SCAN", "starting_structure": "a calculated one from the Alexandria database"}, "ground_state": {"method": "r²SCAN", "program": "dft", "energy_above_hull_meV_per_atom": 80, "band_gap_eV": 0.21, "magnetic_order": "antiferromagnetic"}, "notes_on_the_results": {"notes": ["The remaining notes are on the crystal's structure and ground state.", "The crystal lies 80 meV per atom above another structure of this formula, one from the Materials Project in space group Imma.", "Calculated moments can open a gap as narrow as this crystal's in one that is really a metal, as r²SCAN's do in TaSe₂, though a real gap may also be wider."]}, "run_times": {"this_property": ["HSE06 single point with band energies, 2 runs (14 atoms, 36 k-points, spin-polarised): 38 s (bands at 6 k-points) and 56 s (bands at 5 k-points) on 16 vCPUs.", "PBEsol+U single point (14 atoms, 24 k-points, spin-polarised): 15 s on 4 vCPUs (Intel Xeon).", "HSE06 single point (14 atoms, 36 k-points, spin-polarised): 36 s on 16 vCPUs (Intel Xeon).", "Together these used 36 vCPU-minutes."]}}